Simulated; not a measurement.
{"formula": "C7H10CuN2O6", "space_group": "P-1", "property": "band gap", "method": {"name": "HSE06, without phonons or spin–orbit coupling", "program": "dft", "known_error": "In our tests on nine magnetic oxides of copper, HSE06's gap was always wider than the measured one, by 1.4 eV on average."}, "notes": ["Whether the gap is direct is judged in the zone of the magnetic cell, which is twice as large as the crystal's primitive cell and folds its bands.", "Excitations within a partly filled d shell can absorb light far below this gap.", "The remaining notes are on the crystal's structure and ground state.", "r²SCAN binds monovalent Cu in oxides too weakly against divalent Cu and the metal, by about 0.1 eV for each Cu atom in our test against measurement. So it makes Cu₂O unstable against CuO and Cu, though the real one is stable.", "r²SCAN+rVV10 can choose the wrong magnetic order, or give one to a crystal that really has none."], "values": {"band_gap_eV": 2.89, "gap_type": "direct", "least_direct_gap_eV": 2.89, "sizes_of_the_largest_moments_within_atomic_spheres_μB": {"Cu": 0.73}}, "structure": {"cell": {"a": 7.232, "b": 7.923, "c": 9.049, "alpha": 112.46, "beta": 102.53, "gamma": 98.72}, "sites": [["N", "2i", 0.1194, 0.2533, 0.2892], ["N", "2i", 0.2907, 0.0238, 0.4013], ["H", "2i", 0.0557, 0.2551, 0.1776], ["H", "2i", 0.1037, 0.3668, 0.3844], ["H", "2i", 0.2621, 0.8165, 0.7085], ["H", "2i", 0.3006, 0.9969, 0.5038], ["H", "2i", 0.328, 0.9175, 0.3151], ["H", "2i", 0.3443, 0.1729, 0.1889], ["H", "2i", 0.3684, 0.0329, 0.823], ["H", "2i", 0.4067, 0.4125, 0.3349], ["H", "2i", 0.3936, 0.3096, 0.5631], ["H", "2i", 0.4341, 0.7787, 0.5336], ["Cu", "2i", 0.0127, 0.0225, 0.3141], ["C", "2i", 0.147, 0.3508, 0.7627], ["C", "2i", 0.1593, 0.3663, 0.9299], ["C", "2i", 0.2284, 0.5349, 0.7724], ["C", "2i", 0.267, 0.5614, 0.0514], ["C", "2i", 0.3205, 0.6625, 0.9521], ["C", "2i", 0.3303, 0.2696, 0.3078], ["C", "2i", 0.4104, 0.2141, 0.4458], ["O", "2i", 0.0694, 0.1967, 0.6326], ["O", "2i", 0.0846, 0.2322, 0.9562], ["O", "2i", 0.2224, 0.5801, 0.6537], ["O", "2i", 0.2616, 0.9464, 0.7201], ["O", "2i", 0.303, 0.6311, 0.2049], ["O", "2i", 0.4206, 0.8267, 0.0083]], "relaxed_in": "r²SCAN+rVV10", "starting_structure": "a measured one from the Crystallography Open Database"}, "ground_state": {"method": "r²SCAN+rVV10", "program": "dft", "energy_above_hull_meV_per_atom": 219, "band_gap_eV": 1.75, "magnetic_order": "antiferromagnetic"}, "notes_on_the_results": {"notes": ["The remaining notes are on the crystal's structure and ground state.", "Its volume ends 6% smaller than in the measured structure from which it began. The calculation leaves out thermal and zero-point expansion."]}, "run_times": {"this_property": ["HSE06 single point with band energies (104 atoms, 8 k-points, bands at 4 k-points, spin-polarised): 2.8 min on 32 vCPUs (Intel Xeon)."]}}